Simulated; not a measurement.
{"formula": "KZn(CO3)F", "space_group": "P-6c2", "property": "Seebeck coefficient against doping and temperature", "of": {"carriers": "holes"}, "method": {"name": "Boltzmann equation at a constant relaxation time, on r²SCAN's bands with spin–orbit coupling", "program": "The DFT code and BoltzTraP2 26.3.1", "known_error": "In our only tests with gaps over 1 eV in r²SCAN, on three oxides and TiCoSb, whose gaps reach 2.2 eV, it fell short of all 14 measured coefficients, typically by a third. Our checks add no k-points between the lines that a note describes, so a value can occasionally be off by several times what they show, above all where many bands cross near an edge, as in a supercell."}, "notes": ["Each mass is that of one parabolic band with as many holes and the same conductivity or Seebeck coefficient.", "The values without an axis are for grains of all orientations side by side.", "While one sign of carrier conducts, the coefficient depends on how the relaxation time changes with energy, and not on its length. The second set of values has scattering in proportion to the density of states, which in doped crystals missed measurements by more, nearly always falling short, and sometimes had the wrong sign.", "Doping only moves the Fermi level in the static crystal's bands, which is crude at 10²¹ per cm³. Phonon drag and polarons are left out, and whether the crystal can be so doped or so heated isn't calculated.", "The remaining notes are on the crystal's structure and ground state.", "The gap in r²SCAN is typically 20 to 30% too narrow, by our tests."], "caution": "Some of these results are doubtful; see the notes after them.", "structure": {"cell": {"a": 5.003, "c": 8.368}, "sites": [["K", "2a", 0, 0, 0], ["Zn", "2d", "1/3", "2/3", 0.25], ["C", "2f", "2/3", "1/3", 0.25], ["O", "6k", 0.3971, 0.0918, 0.25], ["F", "2c", "1/3", "2/3", 0]], "relaxed_in": "r²SCAN", "starting_structure": "a measured one from the Crystallography Open Database"}, "values": {"net_doping_per_cm3": [1e+18, 1e+19, 1e+20, 1e+21], "seebeck_coefficient_microvolt_per_K": {"300 K": [708, 510, 312, 127], "600 K": [794, 596, 398, 207], "900 K": [840, 642, 444, 248]}, "seebeck_coefficient_with_scattering_by_density_of_states_microvolt_per_K": {"300 K": [674, 475, 277, 83], "600 K": [755, 557, 360, 171], "900 K": [831, 632, 435, 247]}, "seebeck_coefficient_by_axis_microvolt_per_K": {"a": {"300 K": [731, 532, 334, 142], "600 K": [849, 651, 453, 267], "900 K": [902, 704, 505, 310]}, "c": {"300 K": [704, 506, 309, 124], "600 K": [782, 583, 385, 192], "900 K": [820, 621, 423, 226]}}, "conductivity_over_relaxation_time_1e18_per_ohm_m_s": {"300 K": [0.01, 0.1, 1.0, 9.1], "600 K": [0.0073, 0.073, 0.72, 6.6], "900 K": [0.0057, 0.057, 0.57, 5.3]}, "conductivity_over_relaxation_time_by_axis_1e18_per_ohm_m_s": {"a": {"300 K": [0.0022, 0.022, 0.22, 2.2], "600 K": [0.0021, 0.021, 0.2, 2.0], "900 K": [0.0021, 0.021, 0.21, 2.1]}, "c": {"300 K": [0.026, 0.26, 2.6, 23], "600 K": [0.018, 0.18, 1.8, 16], "900 K": [0.013, 0.13, 1.3, 12]}}, "fermi_level_below_the_valence_band_top_eV": {"300 K": [-0.16, -0.1, -0.04, 0.04], "600 K": [-0.37, -0.25, -0.13, 0.0], "900 K": [-0.61, -0.43, -0.25, -0.06]}, "conductivity_mass_in_electron_masses": {"300 K": [2.8, 2.8, 2.8, 3.1], "600 K": [3.9, 3.9, 3.9, 4.3], "900 K": [4.9, 4.9, 5.0, 5.3]}, "seebeck_mass_in_electron_masses": {"300 K": [5.3, 5.3, 5.2, 4.9], "600 K": [5.1, 5.1, 5.1, 5.1], "900 K": [4.9, 4.9, 4.9, 4.8]}, "highest_power_factor_over_relaxation_time_1e10_W_per_m_K2_s": {"300 K": 16, "600 K": 28, "900 K": 33}, "doping_at_that_power_factor_per_cm3": {"300 K": 6e+20, "600 K": 1e+21, "900 K": 1e+21}, "seebeck_coefficient_at_that_power_factor_microvolt_per_K": {"300 K": 167, "600 K": 207, "900 K": 248}, "gap_of_these_bands_eV": 4.85}, "ground_state": {"method": "r²SCAN", "program": "dft", "energy_above_hull_meV_per_atom": 0, "magnetic_order": "none"}, "notes_on_the_results": {"notes": ["The bands have a gap of 4.85 eV, against a gap of 4.85 eV without spin–orbit coupling.", "Within 0.3 eV of their top, the valence bands have maxima at Γ (one valley), at K (2 valleys, in one spin–orbit branch, 0.11 eV lower), at H (2 valleys, in one spin–orbit branch, 0.15 eV lower) and at H (2 valleys, in one spin–orbit branch, 0.17 eV lower). Valleys with a barrier of under 15 meV between them count as one. Where the coupling parts the spins, a valley that is named for a point may lie beside it. Where two bands cross, the interpolation can make the crossing look like a valley.", "The sums count the calculated bands' states within 1.2 eV of the band edges, with BoltzTraP2's limit on the Fermi function's argument (fd._FD_XMAX) set to 60. For the second set, our script finds the mean squared velocity at each energy in bins of 0.005 meV, on up to eight randomly shifted k-meshes.", "BoltzTraP2 interpolated the bands from 198 k-points that symmetry leaves distinct, and misses further points near the edges by about 1 meV. The crystal's lattice planes lie up to 8.4 Å apart, so each k-point near a band edge was put on a line of 20 across the zone, at right angles to those planes. As a check, the sums were repeated with lines of half as many, and with a Fourier series that is smoother from one line to the next, each time with other random shifts. That changes the given tables of Seebeck coefficients and conductivities by 5% or less, with a coefficient's size taken as at least 86 μV/K and at most 500.", "The highest power factor is sought among the dopings of 10¹⁷ to 10²¹ per cm³ that give the coefficient the carriers' own sign, and leave the Fermi level within 0.5 eV of the gap. At 600 and 900 K it is still rising at one of those limits."]}, "run_times": {"this_property": ["r²SCAN+SOC single point with band energies, 2 runs (14 atoms, 75 k-points): 26 s (bands at 30 k-points) and 27 s (bands at 62 k-points) on 16 vCPUs (Intel Xeon).", "r²SCAN+SOC single point with band energies (14 atoms, 75 k-points, bands at 144 k-points): 2.3 min on 4 vCPUs (Intel Xeon).", "BoltzTraP2, band interpolation and Boltzmann transport, 3 runs (14 atoms, 16 bands): from 35 s to 40 s (both of those: 198 irreducible k-points) on 4 vCPUs (AMD EPYC), summing to 1.9 min.", "BoltzTraP2, band interpolation and search for valleys (14 atoms, 16 bands, 60 irreducible k-points): 2 s on 4 vCPUs (AMD EPYC).", "Together these used 31 vCPU-minutes."]}}